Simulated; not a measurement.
{"formula": "AgGaSiSe4", "space_group": "I-4", "property": "lattice thermal conductivity", "of": {"temperature_K": 600}, "method": {"name": "the phonons' Boltzmann equation with three-phonon, four-phonon and isotope scattering, and wave-like tunnelling between branches, on forces from r²SCAN+rVV10", "program": "The DFT code, phono3py 4.13 and FourPhonon 1.3, with our own scripts for the force constants", "known_error": "In our test of r²SCAN near 300 K on 7 crystals with such strongly damped phonons, it was typically a factor of 1.4 from the measured value, and mostly too low."}, "notes": ["The crystal is taken as perfectly ordered, and any mixing of its elements on one kind of site, as in a solid solution, would usually lower the conductivity, and greatly if their masses differ widely.", "The conductivity is a mean over directions, for the perfect lattice as it is at 0 K, whether or not that survives to this temperature.", "The force constants were fitted to the forces in 206 randomly displaced supercells, with Born charges found by perturbation theory with r²SCAN.", "The strongest bonds set the cubic forces' share, which says little of a loosely held atom.", "The carriers' medians are weighted by the heat that each mode carries, and that of the free path needn't be the product of the other two. These medians follow whichever modes still carry the heat, so more scattering can raise them.", "Branches are counted from the lowest at each wavevector.", "The phonons' mesh has 1,694 wavevectors, and a listed mode's share of the heat is that of all its equivalent wavevectors together. The modes nearest Γ also stand for the longer waves that the mesh misses, so their shares, and those of the lowest frequencies, depend on the mesh. The four-phonon rates are sampled at random, so the lifetime and share of a mode that is scattered mostly that way can be far off.", "Tunnelling between branches is in the conductivity, and is left out of the shares of the heat and of the medians.", "Wavevectors q are in the reciprocal axes of the conventional cell.", "The remaining notes are on the crystal's structure and ground state.", "r²SCAN+rVV10 puts Cu's and Ag's filled d levels too high, so such a compound's gap is typically 0.6 to 1.1 eV too narrow, and can close."], "caution": "Some of these results are doubtful; see the notes after them.", "values": {"conductivity_W_per_m_K": 0.98, "conductivity_by_axis_W_per_m_K": {"a": 0.94, "b": 0.94, "c": 1.1}, "isotopically_pure_conductivity_W_per_m_K": 0.98, "conductivity_in_100_nm_grains_W_per_m_K": 0.74, "conductivity_by_axis_within_one_100_nm_grain_W_per_m_K": {"a": 0.7, "b": 0.7, "c": 0.81}, "frequency_below_which_heat_is_carried_in_100_nm_grains_cm-1": {"50%": 31, "90%": 82}, "percent_of_heat_by_the_lowest_three_branches_in_100_nm_grains": 73, "lattice_thermal_diffusivity_mm2_per_s": 0.6, "isochoric_heat_capacity_MJ_per_m3_K": 1.63, "heat_carriers": {"median_free_path_nm": 23, "median_speed_km_per_s": 1.8, "median_lifetime_ps": 12, "percent_of_heat_capacity_that_carries_half_the_heat": 0.49}, "frequency_below_which_heat_is_carried_cm-1": {"50%": 25, "90%": 77}, "percent_of_heat_by_frequency_cm-1": {"0 to 10": 5, "10 to 20": 33, "20 to 30": 21, "30 to 40": 17, "40 to 50": 5, "50 to 60": 3, "60 to 70": 4, "70 to 80": 5, "80 to 90": 3, "over 90": 5}, "percent_of_heat_by_branch": {"1": 38, "2": 21, "3": 21, "4": 4, "5": 5, "6": 6, "7 to 21": 5}, "modes_that_carry_the_most_heat": [{"branch": 1, "at": "q = (1/11, 0, 0)", "equivalent_wavevectors": 4, "frequency_cm-1": 9, "speed_km_per_s": 1.8, "lifetime_ps": 120, "percent_of_heat": 4.7}, {"branch": 3, "at": "q = (0, 0, 1/7)", "equivalent_wavevectors": 2, "frequency_cm-1": 16, "speed_km_per_s": 3.3, "lifetime_ps": 75, "percent_of_heat": 4.7}, {"branch": 3, "at": "q = (1/11, 0, 0)", "equivalent_wavevectors": 4, "frequency_cm-1": 18, "speed_km_per_s": 3.4, "lifetime_ps": 32, "percent_of_heat": 4.6}, {"branch": 1, "at": "q = (1/11, 0, 1/7)", "equivalent_wavevectors": 8, "frequency_cm-1": 10, "speed_km_per_s": 1.4, "lifetime_ps": 75, "percent_of_heat": 3.3}, {"branch": 2, "at": "q = (1/11, 0, 1/7)", "equivalent_wavevectors": 8, "frequency_cm-1": 15, "speed_km_per_s": 2.0, "lifetime_ps": 37, "percent_of_heat": 3.2}, {"branch": 3, "at": "q = (1/11, 0, 1/7)", "equivalent_wavevectors": 8, "frequency_cm-1": 26, "speed_km_per_s": 3.4, "lifetime_ps": 12, "percent_of_heat": 2.8}, {"branch": 1, "at": "q = (1/11, 1/11, 1/7)", "equivalent_wavevectors": 8, "frequency_cm-1": 13, "speed_km_per_s": 1.8, "lifetime_ps": 47, "percent_of_heat": 2.7}, {"branch": 2, "at": "q = (1/11, 0, 0)", "equivalent_wavevectors": 4, "frequency_cm-1": 11, "speed_km_per_s": 2.1, "lifetime_ps": 37, "percent_of_heat": 2.1}], "heat_capacity_weighted_anharmonic_linewidth_percent_of_frequency": 5.5, "cubic_forces_at_classical_thermal_displacements_percent_of_harmonic": 26, "four_phonon_percent_of_heat_carrying_phonons_scattering": 27, "tunnelling_percent_of_conductivity": 14}, "structure": {"cell": {"a": 5.913, "c": 9.972}, "sites": [["Ag", "2a", 0, 0, 0], ["Ga", "2b", 0, 0, 0.5], ["Si", "2c", 0, 0.5, 0.25], ["Se", "8g", 0.2249, 0.2444, 0.3587]], "relaxed_in": "r²SCAN+rVV10", "starting_structure": "a calculated one from the Alexandria database"}, "ground_state": {"method": "r²SCAN+rVV10", "program": "dft", "energy_above_hull_meV_per_atom": 0, "magnetic_order": "none"}, "notes_on_the_results": {"notes": ["The conductivity would be 35% higher without four-phonon scattering, and unchanged in the relaxation-time approximation.", "Our own correction for the longest sound waves, which phono3py's mesh samples poorly, gives 12% of the conductivity.", "The grains' walls are taken to scatter every phonon. The conductivity in grains includes 0.13 W/(m K) of tunnelling, which was calculated again with the walls' scattering added to the modes' widths. The values by axis within one grain include tunnelling.", "Tunnelling isn't calculated again for the mean values without four-phonon scattering and with one isotope of each element, but is held at 0.13 W/(m K).", "By the fitted force constants, the lowest optical mode at Γ is 49 cm⁻¹, with 53% of its kinetic energy on Se and 42% on Ag; and the lowest mode of the waves that double the cell, at q = (1/2, 0, 1/2), is 35 cm⁻¹, with 52% of its kinetic energy on Se, 33% on Ag and 11% on Ga. Under 40 cm⁻¹ the fit can be off by tens of cm⁻¹, and can hide a weak instability. A mode can be low because its atoms are heavy, so these shares needn't show which atom is held most loosely.", "At 600 K its phonons are strongly damped. Heat then also shifts their frequencies, which is left out, and can change the value by a third or more.", "A separate calculation of its harmonic spectrum, by frozen waves, found no imaginary mode at its own wavevectors."]}, "run_times": {"this_property": ["Drawing of randomly displaced supercells: 2 s on 4 vCPUs (AMD EPYC).", "r²SCAN+rVV10 single point, 152 runs: from 7 s (35 atoms, 6 k-points) to 19 s (35 atoms, 12 k-points) on 16 vCPUs (AMD EPYC), summing to 28 min.", "r²SCAN+rVV10 single point, 58 runs: from 12 s (21 atoms, 12 k-points) to 29 s (28 atoms, 9 k-points) on 4 vCPUs (AMD EPYC), summing to 18 min.", "r²SCAN DFPT permittivity and Born charges with their ground state (7 atoms, 5×5×5 k-mesh, further k-points of its own for the field's response): 21 s on 16 vCPUs (AMD EPYC).", "phono3py and FourPhonon, phonon Boltzmann transport with three-phonon scattering and randomly sampled four-phonon processes, after a fit of force constants to given forces (7 atoms, 1,694 three-phonon q-points): 4.8 min on 16 vCPUs (AMD EPYC).", "Together these used 10 vCPU-hours."]}}